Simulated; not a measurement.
{"formula": "Sr3As", "space_group": "R-3m", "property": "optical response and colour of a metal", "method": {"name": "r²SCAN+rVV10", "program": "dft", "known_error": "In our tests on 21 metals, its reflectance near 633 nm missed the measured one by 4 percentage points in the median, but by 19 to 28 in copper, TiN and AuAl₂, and in an earlier test by 38 in VN."}, "notes": ["The spectrum is that of independent particles, without local fields or spin–orbit coupling. The free electrons' damping isn't calculated, but taken as 0.1 eV. The transitions between bands are smeared by 0.1 eV, and their lifetimes, which would smooth peaks and dips, are left out.", "A reflectance is a flat surface's at normal incidence, and the colour is that of its mirror reflection in daylight. They and ε are means over polarisations. The film is free-standing and has that mean ε, and the sunlight is AM1.5G. The sphere is far smaller than the wavelength, and a value for a range is a mean over photon energy. The dip is the lowest clear local minimum from 390 to 750 nm, and its place is only rough.", "These are the figures of the magnetic order that is given, and can change much with that order. The plasma energy and colour can be far off if the moments are false.", "The lowest plasmon is taken as the first energy at which ε₁ rises through zero with an ε₂ under 2, or under 5 if that zero is sharp. The strongest peak of energy loss can lie far higher. Over 8 eV ε₁ often grazes zero, so the plasmon can be many eV wide, and another zero could have counted. Its energy hasn't been tested against measurement."], "caution": "The crystal's structure or ground state is in some doubt; see the notes after the results.", "values": {"unscreened_plasma_energy_of_free_electrons_eV": 1.9, "least_unscreened_plasma_energy_over_polarisations_eV": 1.22, "polarisation_of_plasmon_and_onset": "across c", "lowest_plasmon_eV": 9.13, "interband_onset_eV": null, "reflectance_percent": {"450 nm": 18, "550 nm": 30, "633 nm": 28, "650 nm": 29}, "permittivity_at_633_nm": {"ε1": 0.18, "ε2": 5.7}, "dip_in_reflectance": {"wavelength_nm": 450, "reflectance_percent": 18}, "interband_ε2": {"0.5 eV": 20, "0.75 eV": 14, "1 eV": 11, "1.25 eV": 7.5, "1.5 eV": 7.6, "2 eV": 5.5, "3 eV": 3.9, "5 eV": 3.4}, "colour_CIELAB": {"L*": 60, "a*": -5, "b*": 13, "C*": 14}, "sunlight_absorbed_by_an_opaque_piece_percent": 63, "daylight_through_a_10_nm_film_percent": 63, "width_of_hyperbolic_range_eV": 0.0, "absorption_of_a_small_sphere_in_water_um2_per_um3": {"400 to 700 nm": 27, "700 to 1350 nm": 17}, "mean_interband_ε2_from_800_to_2500_nm": 11}, "structure": {"cell": {"a": 4.509, "c": 32.516}, "sites": [["Sr", "3a", 0, 0, 0], ["Sr", "6c", 0, 0, 0.2159], ["As", "3b", 0, 0, 0.5]], "relaxed_in": "r²SCAN+rVV10", "starting_structure": "a calculated one from the Alexandria database"}, "ground_state": {"method": "r²SCAN+rVV10", "program": "dft", "energy_above_hull_meV_per_atom": 108, "magnetic_order": "ferromagnetic", "kind_of_order_is_decided_in_this_method": false}, "notes_on_the_results": {"notes": ["The free electrons' plasma energy is 1.90 eV (2.2 across c and 1.2 along c). The plasmon is given for light polarised across c, where the crystal conducts best. That polarisation's ε₁ first rises through zero at 1.86 eV, but with an ε₂ of 3.0 that is too damped to count as a plasmon. With such a loss a zero counts only if its width is under a fifth of its energy, and this one's width is 0.82 eV. The lowest zero that is sharp, or has little loss, is the plasmon at 9.13 eV. By axis, the lowest plasmons are: none under 8 eV (a zero at 1.86 eV is too damped) across c and 7.04 eV (a zero at 0.42 eV is too damped) along c.", "Up to 8 eV, the mean ε₂ of the transitions between bands has local peaks of 4.2 at 3.3 eV, 3.9 at 5.2 eV and 3.1 at 6.4 eV. For light polarised across c, the ε₂ of the transitions between bands is already over 1 at 0.3 eV, the lowest energy that is looked at, so no onset is given. A clear window, in which it stays under 1 just above the plasmon, is looked for only where the plasmon lies under 5 eV.", "At 633 nm, by axis, ε is 0.72 + 2.8i across c and −0.90 + 12i along c. Depending on the polarisation, it reflects 18% across c and 46% along c, a contrast of 28 points.", "Between 0.5 and 5 eV, a small sphere of it in water absorbs with its most prominent peak at 3.72 eV, where its cross-section for each volume is 51 μm² per μm³ and ε is −0.04 + 3.5i for the polarisation that absorbs most. The sphere's plasmon needs ε₁ near −3.5 and a small ε₂.", "From 0.42 eV to 1.86 eV, ε₁ is negative for one polarisation and positive for another, and that is the widest of several such stretches. But to count as hyperbolic it has to be larger in size than ε₂ in both, and no such range is 0.05 eV wide. Within that stretch it comes nearest at 1.16 eV, where ε is −6.6 + 8.6i across c and 12 + 7.4i along c.", "The remaining notes are on the crystal's structure and ground state.", "The magnetic order is undecided, since no order with opposed spins was tried. DFT often gives a metal weak moments that the real one lacks, so this one's may not be real."]}, "run_times": {"this_property": ["r²SCAN+rVV10 single point with independent-particle optics (4 atoms, 1,250 k-points, 625-point k-mesh for the optics, 88 bands, k·p interpolation between the k-points, spin-polarised): 35 s on 16 vCPUs (AMD EPYC)."]}}